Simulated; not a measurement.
{"formula": "ZrPtAl", "space_group": "P-62c", "property": "optical response and colour of a metal", "method": {"name": "r²SCAN", "program": "dft", "known_error": "In our tests on 21 metals, its reflectance near 633 nm missed the measured one by 4 percentage points in the median, but by 19 to 28 in copper, TiN and AuAl₂, and in an earlier test by 38 in VN."}, "notes": ["The spectrum is that of independent particles, without local fields or spin–orbit coupling. The free electrons' damping isn't calculated, but taken as 0.1 eV. The transitions between bands are smeared by 0.1 eV, and their lifetimes, which would smooth peaks and dips, are left out.", "A reflectance is a flat surface's at normal incidence, and the colour is that of its mirror reflection in daylight. They and ε are means over polarisations. The film is free-standing and has that mean ε, and the sunlight is AM1.5G. The sphere is far smaller than the wavelength, and a value for a range is a mean over photon energy.", "The lowest plasmon is taken as the first energy at which ε₁ rises through zero with an ε₂ under 2, or under 5 if that zero is sharp. The strongest peak of energy loss can lie far higher. Over 8 eV ε₁ often grazes zero, so the plasmon can be many eV wide, and another zero could have counted. Its energy hasn't been tested against measurement."], "caution": "The crystal's structure or ground state is in some doubt; see the notes after the results.", "structure": {"cell": {"a": 7.119, "c": 7.27}, "sites": [["Zr", "6h", 0.0186, 0.4133, 0.25], ["Pt", "2b", 0, 0, 0.25], ["Pt", "4f", "1/3", "2/3", 0.5265], ["Al", "6g", 0.743, 0, 0]], "relaxed_in": "r²SCAN", "starting_structure": "a calculated one from the Materials Project"}, "values": {"unscreened_plasma_energy_of_free_electrons_eV": 2.05, "least_unscreened_plasma_energy_over_polarisations_eV": 1.2, "polarisation_of_plasmon_and_onset": "along c", "lowest_plasmon_eV": 16.93, "interband_onset_eV": null, "reflectance_percent": {"450 nm": 51, "550 nm": 59, "633 nm": 55, "650 nm": 55}, "permittivity_at_633_nm": {"ε1": 7.4, "ε2": 27}, "interband_ε2": {"0.5 eV": 20, "0.75 eV": 33, "1 eV": 29, "1.25 eV": 30, "1.5 eV": 29, "2 eV": 28, "3 eV": 12, "5 eV": 11}, "colour_CIELAB": {"L*": 81, "a*": -4, "b*": 6, "C*": 7}, "sunlight_absorbed_by_an_opaque_piece_percent": 44, "daylight_through_a_10_nm_film_percent": 17, "width_of_hyperbolic_range_eV": 0.11, "absorption_of_a_small_sphere_in_water_um2_per_um3": {"400 to 700 nm": 14, "700 to 1350 nm": 3.6}, "mean_interband_ε2_from_800_to_2500_nm": 29}, "ground_state": {"method": "r²SCAN", "program": "dft", "energy_above_hull_meV_per_atom": 0, "magnetic_order": "none"}, "notes_on_the_results": {"notes": ["The free electrons' plasma energy is 2.05 eV (1.2 across c and 3.1 along c). The plasmon is given for light polarised along c, where the crystal conducts best. That polarisation's ε₁ first rises through zero at 0.68 eV, but with an ε₂ of 29 that is too damped to count as a plasmon. The lowest zero that is sharp, or has little loss, is the plasmon at 16.93 eV.", "Up to 8 eV, the mean ε₂ of the transitions between bands has local peaks of 32 at 0.8 eV and 12 at 5.2 eV. For light polarised along c, the ε₂ of the transitions between bands is already over 1 at 0.3 eV, the lowest energy that is looked at, so no onset is given. A clear window, in which it stays under 1 just above the plasmon, is looked for only where the plasmon lies under 5 eV.", "Between 0.5 and 5 eV, a small sphere of it in water absorbs with its most prominent peak at 4.04 eV, where its cross-section for each volume is 38 μm² per μm³ and ε is 1.2 + 8.0i for the polarisation that absorbs most. The sphere's plasmon needs ε₁ near −3.5 and a small ε₂.", "From 0.42 eV to 0.53 eV the crystal is hyperbolic: ε₁ is negative for one polarisation and positive for another, and in both larger in size than ε₂. The loss matters least at 0.48 eV, where ε is 43 + 15i across c and −50 + 42i along c. Its lower end is set by the negative ε₁, and just beyond it ε is −76 + 78i along c. Its upper end is set by the negative ε₁, and just beyond it ε is −28 + 30i along c.", "The remaining notes are on the crystal's structure and ground state.", "Spin–orbit coupling takes the ground state's density of states at the Fermi level from 0.64 to 0.47 per eV per atom. So large a change may come from a sharp peak, and is then unreliable."]}, "run_times": {"this_property": ["r²SCAN single point with independent-particle optics (18 atoms, 6×6×6 k-mesh, 154 empty bands): 41 min on 4 vCPUs (AMD EPYC)."]}}